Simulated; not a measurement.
{"formula": "FeCuAl2", "space_group": "Fm-3m", "property": "magnetic moments under pressure", "method": {"name": "r²SCAN, from cells of slightly less and more volume with the shape and atoms relaxed, at 0 K", "program": "dft", "known_error": "In our tests of r²SCAN on three strongly magnetic metals, the net moment's fall with pressure was within 12% of the measured one in two of them, but three times too small in YFe₂, and in 29 crystals whose d ln m/d ln V was 1 or more, another meta-GGA found no magnetic order in half, and typically differed by a factor of two in the rest."}, "notes": ["The remaining notes are on the crystal's structure and ground state.", "r²SCAN puts the magnetic metals Cr, Fe and Co too low in energy beside many of their compounds, so one that has been made can seem unstable, most of all where that element is among its competing phases.", "r²SCAN can give a metal moments that are too large, or that the real one lacks, and can choose the wrong order."], "caution": "The crystal's structure or ground state is in some doubt; see the notes after the results.", "values": {"log_moment_slope_with_log_volume": 1.36, "hydrostatic_bulk_modulus_GPa": 138}, "structure": {"cell": {"a": 5.86}, "sites": [["Fe", "4a", 0, 0, 0], ["Cu", "4b", 0.5, 0.5, 0.5], ["Al", "8c", 0.25, 0.25, 0.25]], "relaxed_in": "r²SCAN", "starting_structure": "a calculated one from the Alexandria database"}, "ground_state": {"method": "r²SCAN", "program": "dft", "energy_above_hull_meV_per_atom": 24, "magnetic_order": "antiferromagnetic"}, "notes_on_the_results": {"notes": ["With 2% less and more volume (steps of 0.02 in ln V), and the shape and atoms relaxed, in the same magnetic order, the pressure changes by +2.87 and −2.63 GPa, which is a bulk modulus of 138 GPa.", "The integral of the spin density's size, which is 0.56 μB per atom, changes by −2.72% when squeezed and by +2.73% when stretched, so d ln m/d ln V is 1.36.", "The remaining notes are on the crystal's structure and ground state.", "The crystal lies 24 meV per atom above another structure of this formula, one from Alexandria in space group P4/mmm.", "In its magnetic order, a distortion strains the crystal by up to 0.4%, which is averaged out in the structure that is given."]}, "run_times": {"this_property": ["r²SCAN relaxation in a fixed cell, 7 runs (8 atoms, 864 k-points, spin-polarised, 1 step): 4 to 13 s each on 16 vCPUs, summing to 57 s."]}}